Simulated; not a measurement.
{"formula": "CrPd9Sn2", "space_group": "P4/mmm", "property": "magnetic moments under pressure", "method": {"name": "r²SCAN, from cells of slightly less and more volume with the shape and atoms relaxed, at 0 K", "program": "dft", "known_error": "In our tests of r²SCAN on three strongly magnetic metals, the net moment's fall with pressure was within 12% of the measured one in two of them, but three times too small in YFe₂, and in 29 crystals whose d ln m/d ln V was 1 or more, another meta-GGA found no magnetic order in half, and typically differed by a factor of two in the rest."}, "notes": ["The values leave out spin–orbit coupling.", "The remaining notes are on the crystal's structure and ground state.", "r²SCAN puts the magnetic metals Cr, Fe and Co too low in energy beside many of their compounds, so one that has been made can seem unstable, most of all where that element is among its competing phases.", "r²SCAN can give a metal moments that are too large, or that the real one lacks, and can choose the wrong order."], "structure": {"cell": {"a": 3.982, "c": 11.818}, "sites": [["Cr", "1a", 0, 0, 0], ["Pd", "1c", 0.5, 0.5, 0], ["Pd", "2e", 0, 0.5, 0.5], ["Pd", "2h", 0.5, 0.5, 0.3307], ["Pd", "4i", 0, 0.5, 0.1614], ["Sn", "2g", 0, 0, 0.3296]], "relaxed_in": "r²SCAN", "starting_structure": "a calculated one from the Alexandria database"}, "values": {"log_moment_slope_with_log_volume": 0.69, "hydrostatic_bulk_modulus_GPa": 166}, "ground_state": {"method": "r²SCAN", "program": "dft", "energy_above_hull_meV_per_atom": 20, "magnetic_order": "antiferromagnetic"}, "notes_on_the_results": {"notes": ["With 2% less and more volume (steps of 0.02 in ln V), and the shape and atoms relaxed, in the same magnetic order, the pressure changes by +3.49 and −3.13 GPa, which is a bulk modulus of 166 GPa. Each 1% of volume changes a by 0.34% and c by 0.33%.", "The integral of the spin density's size, which is 0.34 μB per atom, changes by −1.41% when squeezed and by +1.36% when stretched, so d ln m/d ln V is 0.69."]}, "run_times": {"this_property": ["r²SCAN relaxation in a fixed cell, 5 runs (24 atoms, 294 k-points, spin-polarised): from 55 s to 2.2 min (both of those: 3 steps) on 16 vCPUs, summing to 7.4 min."]}}